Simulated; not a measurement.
{"material": "amorphous SiO₂/largely crystalline HfO₂ with an oxide layer of 75% Zr and 25% Pb", "family": "dipole layers between amorphous silica and largely crystalline hafnia", "design": {"dopant": "Zr", "codopant": "Pb", "share": 25}, "added_cations_1e14_per_cm2": {"Pb": 1.81, "Zr": 5.44}, "method": "Learned potentials made this structure. NEP89 quenched the two films, and PET-MAD relaxed them, and then, with every mass set to 25 u, melted the middle of the stack at 5000 K, held it at 3200 K for 4.5 ps, cooled it to 1400 K in 9 ps and then to 100 K, and relaxed it. r²SCAN at 500 eV (PAW, Γ point, dipole correction) then relaxed it for up to 12 steps, towards 0.12 eV/Å. Atoms tagged 0 stayed where the potentials put them, and those tagged 2 moved as one body. The undoped stacks' and crystalline oxides' values were calculated beforehand in the DFT code, with the same PAW files. A threshold shift is the vacuum step of a blank, which is the same stack with a layer of HfO₂, less this stack's.", "check_against_measurements": "This method missed its check: for six elements, differences between mean shifts were 0.32 V off, where 0.25 was allowed and predicting no change gives 0.44. That supports a large change's direction, and not its size. The other quantities are unchecked. No measured shift was compared for Pb. No measured shift was compared for Zr.", "limits": "There is no silicon channel, gate metal or fixed charge, and the layer was put at the interface by hand. The potentials have no explicit long-range electrostatics. PET-MAD's energies favour large dipoles more than r²SCAN's do, so it probably exaggerates differences between layers. The slab's free faces can set its gap. The melt's height is fixed by an assumed volume for each oxide, which the added thickness mostly repeats.", "note": "This is one small glass. Its step scatters from glass to glass by 0.6 to 1.2 V, depending on the layer, so only the mean of many is a prediction. A state's shares are as the DFT code divides it among the atoms, and another division would give other shares.", "zero_of_the_shifts": "The blank only adds HfO₂ to HfO₂, which should shift nothing, yet its vacuum step lies 0.26 ± 0.05 V from that of the stack with no layer, for an unknown cause. So the zero of these shifts is unsure by about that much, and those from the blank were mostly more negative than the measured ones. This layer's mean shift is negative from the blank and positive from the stack with no layer, so the calculation doesn't show which way it moves a threshold.", "threshold_shift_of_all_cells_V": {"mean": -0.246, "standard_error": 0.059, "cells": 128, "mean_from_the_stack_with_no_layer": 0.019}, "r2SCAN": {"vacuum_step_hafnia_less_silica_eV": -1.222, "slab_gap_eV": 3.908, "highest_filled_state_shares": {"O": 0.94, "Si": 0.0, "Hf": 0.03, "Zr": 0.02, "Pb": 0.02}, "lowest_empty_state_shares": {"O": 0.37, "Si": 0.01, "Hf": 0.07, "Zr": 0.17, "Pb": 0.38}, "threshold_shift_V": 0.246, "largest_force_left_eV_per_angstrom": 0.466, "dopants": {"Pb": {"effective_coordination_number": 3.88, "oxygen_bond_angstrom": 2.403, "share_of_its_oxygens_on_Si": 0.44, "share_of_its_oxygens_on_Hf": 0.44}, "Zr": {"effective_coordination_number": 5.27, "oxygen_bond_angstrom": 2.077, "share_of_its_oxygens_on_Si": 0.44, "share_of_its_oxygens_on_Hf": 0.48}}, "Si_O_Si_bridges": 41, "oxygens_on_one_Si": 14, "O_O_bonds": 0}, "structure_from_the_learned_potentials": {"cell_angstrom": [10.5, 10.5, 29.0], "elements": "O O O O O O Si O Si Si Si O O O O O Si Si Si O O O O O O Si Si Si O O O Si O O O O Si O O O O Si O O O O Si Si O O Si Si O O Si O O O O O Si Si Si Si O O O Si O O O Si O O Hf O O Hf O Hf O O O Hf O Hf O O O O Hf O Hf Hf Hf Hf O O O O O O Hf O O O Hf O Hf O O O O Hf O O Hf Hf O O O Hf O O Hf O Hf O O O Hf Hf O O O Hf Hf O O O O Hf O O O O Zr Zr Zr O O O O Pb Pb O O O O O O O O Zr Zr Zr", "tags": "1011100110110100010100100110001000010111100100001000111100111110010101012111221222212211122121112112112221111211222212122112211221112212211122211111111111111111111111", "positions_angstrom": [[7.762, 8.34, 15.064], [5.072, 6.774, 6.411], [4.976, 6.824, 9.936], [8.843, 6.266, 12.368], [1.414, 6.475, 9.693], [7.881, 7.636, 6.074], [1.552, 8.604, 6.416], [6.677, 8.484, 10.905], [4.502, 5.324, 9.553], [4.148, 9.952, 6.249], [7.325, 9.942, 10.966], [3.4, 4.981, 10.679], [2.979, 3.093, 6.318], [0.284, 8.862, 12.657], [3.766, 5.393, 8.141], [9.77, 1.144, 8.506], [4.413, 2.364, 6.55], [6.534, 7.222, 15.199], [8.202, 1.289, 8.909], [5.814, 4.393, 9.406], [1.189, 4.68, 7.9], [5.832, 3.13, 6.242], [3.69, 9.8, 14.355], [2.469, 7.542, 7.281], [9.342, 5.638, 5.353], [2.236, 6.091, 11.045], [4.829, 1.136, 11.466], [9.357, 4.074, 5.799], [6.7, 7.83, 8.265], [0.802, 9.751, 7.28], [9.624, 7.833, 10.458], [0.252, 5.694, 8.761], [4.373, 0.968, 5.701], [9.897, 6.681, 7.761], [2.63, 5.498, 5.818], [7.542, 6.234, 10.077], [3.447, 0.871, 8.703], [5.24, 2.562, 10.914], [0.508, 9.976, 10.01], [7.004, 4.126, 11.841], [7.854, 3.038, 14.691], [7.42, 2.819, 6.522], [1.883, 1.278, 8.52], [4.286, 1.321, 12.979], [0.444, 3.66, 5.711], [4.423, 2.023, 8.138], [1.805, 4.212, 6.443], [0.62, 0.262, 8.519], [6.204, 0.305, 11.709], [3.784, 10.035, 7.841], [9.432, 7.019, 6.22], [6.34, 7.835, 6.688], [8.789, 10.023, 11.651], [9.777, 5.187, 9.95], [6.468, 7.367, 9.775], [1.256, 5.265, 12.03], [8.34, 2.939, 5.113], [7.462, 1.465, 7.455], [2.869, 7.32, 11.892], [3.821, 0.564, 10.296], [6.528, 3.412, 10.484], [8.982, 6.371, 10.772], [4.528, 0.682, 14.51], [3.541, 6.37, 6.866], [8.438, 3.956, 7.198], [7.757, 2.521, 9.875], [2.795, 9.296, 5.544], [0.577, 4.939, 13.424], [5.598, 9.187, 6.124], [7.57, 10.421, 9.447], [0.24, 7.899, 5.677], [10.158, 9.188, 11.185], [7.689, 2.987, 21.868], [5.895, 4.581, 16.507], [2.354, 6.437, 19.747], [8.884, 6.527, 18.317], [7.688, 9.988, 21.869], [3.85, 1.233, 22.366], [8.623, 3.15, 18.507], [1.184, 6.482, 23.461], [7.732, 1.235, 23.826], [10.216, 6.484, 22.067], [10.216, 2.984, 22.069], [7.188, 3.068, 19.827], [2.479, 4.733, 23.837], [1.185, 2.982, 23.461], [0.667, 2.929, 18.218], [3.579, 9.977, 18.213], [8.818, 1.065, 20.108], [7.732, 4.734, 23.824], [6.439, 2.982, 23.455], [3.588, 8.281, 20.202], [9.102, 4.733, 22.353], [2.141, 2.979, 19.772], [4.805, 1.186, 18.583], [7.47, 9.941, 19.684], [0.038, 1.233, 23.881], [8.6, 1.502, 16.722], [0.684, 10.094, 18.173], [5.292, 1.232, 23.887], [3.052, 4.81, 16.599], [0.077, 7.946, 16.208], [1.185, 9.982, 23.461], [0.038, 4.734, 23.883], [2.438, 6.486, 21.88], [6.314, 4.93, 19.434], [10.051, 4.713, 18.567], [8.788, 4.806, 20.288], [7.674, 3.561, 16.594], [10.215, 9.982, 22.07], [8.822, 8.311, 20.214], [6.306, 8.135, 19.599], [4.963, 9.982, 22.074], [6.439, 6.481, 23.454], [2.479, 1.236, 23.838], [5.292, 8.231, 23.886], [4.829, 8.344, 18.262], [9.102, 1.233, 22.354], [3.572, 1.161, 20.237], [2.437, 2.987, 21.878], [7.69, 6.486, 21.868], [7.586, 6.516, 19.815], [3.544, 2.805, 18.307], [2.48, 8.235, 23.835], [3.851, 8.232, 22.364], [8.657, 9.655, 17.988], [10.197, 8.204, 18.232], [5.292, 4.732, 23.886], [7.731, 8.234, 23.823], [9.501, 4.492, 16.566], [2.156, 9.962, 19.738], [10.061, 1.249, 18.527], [0.038, 8.231, 23.883], [4.963, 2.982, 22.074], [0.998, 6.268, 17.998], [6.439, 9.981, 23.456], [9.103, 8.232, 22.353], [1.064, 4.75, 19.991], [6.246, 1.173, 20.058], [3.87, 6.568, 18.332], [4.963, 6.482, 22.072], [3.85, 4.732, 22.365], [2.437, 9.989, 21.879], [3.579, 4.692, 20.166], [6.159, 10.176, 17.921], [1.092, 8.144, 19.739], [4.588, 4.576, 17.986], [1.416, 5.954, 15.977], [3.62, 7.983, 13.639], [5.841, 7.631, 16.625], [1.579, 4.315, 14.546], [6.131, 2.69, 18.055], [5.45, 7.371, 13.997], [10.057, 2.04, 14.883], [3.958, 3.865, 14.712], [9.344, 10.226, 14.906], [0.098, 6.262, 14.278], [6.073, 0.33, 14.991], [3.962, 1.788, 15.538], [2.649, 7.164, 15.077], [9.885, 3.868, 13.21], [7.349, 5.851, 14.879], [1.042, 1.225, 20.033], [7.624, 10.271, 16.11], [8.016, 4.672, 13.401], [9.777, 8.317, 14.391]]}, "structure_after_r2SCAN": {"cell_angstrom": [10.5, 10.5, 29.0], "elements": "O O O O O O Si O Si Si Si O O O O O Si Si Si O O O O O O Si Si Si O O O Si O O O O Si O O O O Si O O O O Si Si O O Si Si O O Si O O O O O Si Si Si Si O O O Si O O O Si O O Hf O O Hf O Hf O O O Hf O Hf O O O O Hf O Hf Hf Hf Hf O O O O O O Hf O O O Hf O Hf O O O O Hf O O Hf Hf O O O Hf O O Hf O Hf O O O Hf Hf O O O Hf Hf O O O O Hf O O O O Zr Zr Zr O O O O Pb Pb O O O O O O O O Zr Zr Zr", "tags": "1011100110110100010100100110001000010111100100001000111100111110010101012111221222212211122121112112112221111211222212122112211221112212211122211111111111111111111111", "positions_angstrom": [[7.585, 7.633, 14.924], [5.072, 6.774, 6.411], [4.995, 6.718, 9.942], [8.7, 6.348, 12.31], [1.422, 6.45, 9.676], [7.881, 7.636, 6.074], [1.552, 8.604, 6.416], [6.734, 8.415, 10.878], [4.545, 5.222, 9.513], [4.148, 9.952, 6.249], [7.391, 9.877, 10.901], [3.434, 4.79, 10.575], [2.979, 3.093, 6.318], [0.268, 8.471, 12.454], [3.766, 5.393, 8.141], [9.77, 1.144, 8.506], [4.413, 2.364, 6.55], [6.549, 6.38, 15.257], [8.202, 1.289, 8.909], [5.779, 4.197, 9.392], [1.189, 4.68, 7.9], [5.832, 3.13, 6.242], [3.79, 9.084, 14.336], [2.469, 7.542, 7.281], [9.342, 5.638, 5.353], [2.254, 5.866, 10.939], [4.835, 0.975, 11.496], [9.357, 4.074, 5.799], [6.7, 7.83, 8.265], [0.802, 9.751, 7.28], [9.495, 7.801, 10.264], [0.252, 5.694, 8.761], [4.373, 0.968, 5.701], [9.897, 6.681, 7.761], [2.63, 5.498, 5.818], [7.494, 6.117, 9.967], [3.447, 0.871, 8.703], [5.209, 2.505, 11.204], [0.534, 9.908, 9.966], [7.014, 4.165, 11.795], [7.902, 2.561, 14.228], [7.42, 2.819, 6.522], [1.883, 1.278, 8.52], [4.192, 0.764, 12.974], [0.444, 3.66, 5.711], [4.423, 2.023, 8.138], [1.805, 4.212, 6.443], [0.62, 0.262, 8.519], [6.28, 0.261, 11.62], [3.784, 10.035, 7.841], [9.432, 7.019, 6.22], [6.34, 7.835, 6.688], [8.86, 9.968, 11.596], [9.771, 5.175, 9.944], [6.463, 7.307, 9.751], [1.304, 4.879, 11.763], [8.34, 2.939, 5.113], [7.462, 1.465, 7.455], [2.899, 7.026, 11.842], [3.848, 0.536, 10.267], [6.461, 3.31, 10.568], [8.898, 6.349, 10.694], [4.558, 0.002, 14.419], [3.541, 6.37, 6.866], [8.438, 3.956, 7.198], [7.685, 2.422, 9.942], [2.795, 9.296, 5.544], [0.592, 4.189, 12.978], [5.598, 9.187, 6.124], [7.637, 10.359, 9.384], [0.24, 7.899, 5.677], [10.166, 9.048, 11.07], [7.519, 2.347, 21.402], [5.656, 3.829, 16.004], [2.166, 5.801, 19.32], [8.742, 5.859, 17.886], [7.518, 9.348, 21.403], [3.68, 0.594, 21.9], [8.546, 2.572, 17.973], [1.015, 5.842, 22.995], [7.562, 0.596, 23.36], [10.047, 5.844, 21.601], [10.046, 2.344, 21.603], [7.098, 2.322, 19.307], [2.31, 4.093, 23.371], [1.015, 2.342, 22.995], [0.597, 2.287, 17.82], [3.451, 9.314, 17.751], [8.62, 0.542, 19.624], [7.562, 4.095, 23.358], [6.269, 2.342, 22.989], [3.447, 7.652, 19.762], [8.932, 4.094, 21.887], [2.044, 2.312, 19.328], [4.655, 0.572, 17.899], [7.296, 9.325, 19.257], [-0.131, 0.593, 23.415], [8.671, 0.905, 16.179], [0.576, 9.449, 17.696], [5.123, 0.592, 23.421], [2.832, 4.13, 16.242], [-0.174, 7.177, 15.806], [1.015, 9.342, 22.995], [-0.132, 4.094, 23.417], [2.269, 5.846, 21.414], [6.192, 4.237, 18.922], [9.961, 4.079, 18.213], [8.618, 4.161, 19.838], [7.62, 3.048, 16.125], [10.045, 9.343, 21.604], [8.693, 7.658, 19.732], [6.148, 7.554, 19.371], [4.793, 9.343, 21.608], [6.269, 5.842, 22.988], [2.31, 0.596, 23.372], [5.122, 7.592, 23.42], [4.688, 7.707, 18.012], [8.932, 0.593, 21.888], [3.406, 0.53, 19.703], [2.267, 2.348, 21.412], [7.52, 5.847, 21.402], [7.402, 5.866, 19.335], [3.527, 2.27, 17.923], [2.31, 7.595, 23.369], [3.682, 7.593, 21.898], [8.573, 9.122, 17.624], [10.047, 7.556, 17.847], [5.122, 4.093, 23.42], [7.561, 7.594, 23.357], [9.687, 3.928, 16.151], [2.02, 9.358, 19.264], [9.955, 0.619, 18.061], [-0.132, 7.592, 23.417], [4.793, 2.343, 21.608], [0.845, 5.646, 17.647], [6.269, 9.342, 22.99], [8.933, 7.593, 21.887], [0.936, 4.092, 19.624], [6.054, 0.509, 19.518], [3.647, 5.974, 17.896], [4.794, 5.842, 21.606], [3.68, 4.093, 21.899], [2.267, 9.349, 21.413], [3.444, 4.096, 19.721], [6.031, 9.425, 17.438], [0.95, 7.531, 19.323], [4.445, 4.065, 17.603], [1.079, 5.082, 15.653], [3.615, 7.255, 13.67], [5.963, 6.612, 16.749], [1.483, 3.501, 14.114], [6.199, 1.938, 17.473], [5.348, 6.37, 14.155], [9.845, 1.169, 14.14], [3.903, 3.193, 14.48], [9.172, 9.48, 14.465], [-0.177, 5.36, 13.864], [6.14, -0.242, 14.603], [4.092, 0.948, 15.639], [2.286, 6.422, 14.743], [9.844, 3.29, 12.489], [7.558, 5.099, 15.026], [0.871, 0.569, 19.599], [7.596, 9.633, 15.777], [8.273, 4.347, 13.241], [9.611, 7.582, 13.988]]}, "run_times": ["melt and quench of 2 cells with the learned potential PET-MAD, 64 runs (166 atoms): 2,293 to 5,320 s each on 4 vCPUs (AMD EPYC, Intel Xeon).", "r²SCAN relaxation, 128 runs (166 atoms): 128 to 1,080 s each on 16 vCPUs (AMD EPYC, Intel Xeon).", "HSE06 single point, 4 runs (166 atoms): 468 to 737 s each on 16 vCPUs (AMD EPYC, Intel Xeon)."]}